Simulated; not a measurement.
{"material": "amorphous Hf₆₈Si₂₁La₁₁ oxide", "family": "amorphous high-κ oxides", "design": {"base": "Hf", "second": "La", "second_percent": 11, "third": "Si", "third_percent": 21, "fourth": null, "fourth_percent": 0, "nitrogen": 0}, "nominal_atomic_percent": {"Hf": 23.09, "La": 3.74, "O": 66.04, "Si": 7.13}, "method": "The learned potential PET-MAD-S 1.6 cooled 6 melts of about 100 atoms (starting temperature 4200 to 4500 K) at 93 to 99 K/ps, with its pressure corrected to DFT's, to 45% of their starting temperature, and then to 300 K in a few ps. r²SCAN+rVV10 then relaxed each glass's atoms and volume at 0 K. Springs kept the hot anions from pairing. So fast a quench leaves more disorder than a real glass has, and the composition may really crystallise or unmix. VASP then calculated the cells in r²SCAN+rVV10 at one k-point, without spin. A cell counts as relaxed if no force is over 0.15 eV/Å. A learned potential proposes how the ions follow a strain or a field, and directions in which it slides are pinned. That can leave one cell's modulus a fifth too high. The moduli are Voigt's averages, an upper bound. Neighbours are counted within 1.32 times the cation's usual distance to its three nearest anions, and their means are over the cations. The mean bond length averages each kind of bond's median. The formation energy is from the elements' crystals and molecules, whose runs had their own cutoff and k-meshes, with no correction. The electrons' responses are plain r²SCAN's. The spectrum is of independent electrons on a finer mesh, with the empty bands raised by HSE06's shift. Tauc's line is fitted where α is 30,000 to 200,000 per cm, and no gap is given where it ends well below the cells' lowest transitions. The index is at 633 nm, from ε∞ in a finite field, with that spectrum's dispersion.", "check_against_measurements": {"summary": "Against measurements on dense films and bulk glasses of oxides and oxynitrides, this method's mean error, and its root-mean-square error in a change, were: density 1% low and 5% (45 cases); Young's modulus 18% low and 21% (29 cases); index 1% high and 3% (34 cases); dielectric constant κ 3% low and 37% (76 cases); Tauc gap 13% low and 23% (31 cases, and 1 with no value). Over amorphous materials of all sorts, they were 1% high and 2% for 50 bond lengths, and 1% high and 13% for 53 coordination numbers. No formation energy or thermal conductivity was compared.", "properties": {"density": {"bar": "met", "least_change_taken_as_resolved": "12%"}, "Young's modulus": {"bar": "missed, with an error in a change of 21% (23% among films), against a bar of 11% and 64% for predicting no change", "least_change_taken_as_resolved": "26%"}, "refractive index": {"bar": "missed, with an error in a change of 4.1% among films, against a bar of 3.5% and 19% for predicting no change", "least_change_taken_as_resolved": "7%"}, "dielectric constant κ": {"bar": "missed, with an error in a change of 37% (45% among films), against a bar of 15% and 90% for predicting no change", "least_change_taken_as_resolved": "57%"}, "Tauc gap": {"bar": "missed, with an error in a change of 23%, against a bar of 9% and 39% for predicting no change", "least_change_taken_as_resolved": "26%"}, "mean bond length": {"bar": "missed, with an error in a change of 2.7% among films, against a bar of 2% and 22% for predicting no change", "least_change_taken_as_resolved": "4%"}, "mean coordination number": {"bar": "missed, with an error in a change of 13% (15% among films), against a bar of 10% and 69% for predicting no change", "least_change_taken_as_resolved": "17%"}}}, "density_g_per_cm3": {"mean": 7.519, "standard_error": 0.051, "cells": 6}, "youngs_modulus_gpa": {"mean": 115.979, "standard_error": 4.047, "cells": 6}, "refractive_index": {"mean": 1.961, "standard_error": 0.01, "cells": 4}, "static_dielectric_constant": {"mean": 17.068, "standard_error": 0.954, "cells": 4}, "tauc_gap_ev": {"mean": 5.592, "standard_error": 0.046, "cells": 4}, "mean_coordination": {"mean": 5.921, "standard_error": 0.067, "cells": 6}, "mean_bond_length_angstrom": {"mean": 2.093, "standard_error": 0.009, "cells": 6}, "formation_energy_ev_per_atom": {"mean": -3.565, "standard_error": 0.009, "cells": 6}, "reuss_lower_bound_on_youngs_modulus_gpa": 105.517, "neighbours": {"Hf": {"O": {"number": 6.254, "median_distance_angstrom": 2.1}}, "La": {"O": {"number": 7.591, "median_distance_angstrom": 2.534}}, "O": {"Hf": {"number": 2.185, "median_distance_angstrom": 2.1}, "La": {"number": 0.423, "median_distance_angstrom": 2.534}, "Si": {"number": 0.435, "median_distance_angstrom": 1.633}}, "Si": {"O": {"number": 4.0, "median_distance_angstrom": 1.633}}}, "spectrum": {"note": "Near and below the gap it includes the defect states that so fast a quench leaves.", "photon_energy_ev": [4.6, 5.1, 5.6, 6.1, 6.6, 7.1, 7.6, 8.1, 8.6], "epsilon_2": [0.0, 0.001, 0.041, 0.307, 1.05, 2.248, 3.491, 4.179, 4.432]}, "notes_on_the_results": {"remarks": ["HSE06's highest filled and lowest empty levels at Γ, which may be a defect's, lie 5.40, 4.90, 5.38, 5.43 eV apart in the cells. It puts the six levels on each side of the gap 1.14 eV further apart, on average, than r²SCAN does.", "Tauc's line is fitted to the cells' mean r²SCAN spectrum of independent electrons, raised by that much, where α is 30,000 to 200,000 cm⁻¹. α first reaches 10,000 cm⁻¹ at 5.75 eV and 100,000 cm⁻¹ at 6.45 eV.", "The cells' own indices are 1.990, 1.960, 1.954, 1.941, and those cells' mean density is 7.510 g/cm³."]}, "run_times": ["melt and quench on the learned potential PET-MAD-S 1.6 (with VASP's single points, to correct its pressure), 6 runs (98 to 100 atoms): 6,619 to 13,058 s each on 4 vCPUs (AMD EPYC, Intel Xeon).", "r²SCAN+rVV10 relaxation in VASP, 6 runs (98 to 100 atoms): 331 to 676 s each on 16 vCPUs (AMD EPYC, Intel Xeon).", "r²SCAN response to a field in VASP, 4 runs (100 atoms): 1,197 to 2,962 s each on 16 vCPUs (AMD EPYC, Intel Xeon).", "r²SCAN+rVV10 force constants in VASP, 4 runs (100 atoms): 694 to 1,089 s each on 16 vCPUs (AMD EPYC, Intel Xeon).", "r²SCAN+rVV10 elastic constants in VASP, 6 runs (98 to 100 atoms): 1,157 to 2,017 s each on 16 vCPUs (AMD EPYC, Intel Xeon).", "HSE06 levels in VASP, 4 runs (100 atoms): 239 to 379 s each on 16 vCPUs (AMD EPYC).", "r²SCAN optical spectrum in VASP, 4 runs (100 atoms): 1,024 to 1,120 s each on 16 vCPUs (AMD EPYC)."]}